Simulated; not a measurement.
{"formula": "Sr2FeSbO6", "space_group": "C2/m", "property": "lattice thermal conductivity", "of": {"temperature_K": 300}, "method": {"name": "harmonic phonons by finite displacements in r²SCAN+U", "program": "Our DFT code for the forces and phonopy 4.13 for the interpolation, with our own scripts for the force constants and sums", "known_error": "In our tests of r²SCAN, 11 of 136 crystals with a measured structure had an imaginary mode, and in 7 crystals whose lowest mode was at 20i to 73i cm⁻¹, VASP's lay within 9 cm⁻¹ of it."}, "notes": ["Its magnetic state has less symmetry than its space group, as has any distortion that comes with it, which can split modes, and where it makes two kinds of one named point, the softer is listed.", "Wavevectors q are in the reciprocal axes of the conventional cell.", "The values leave out spin–orbit coupling.", "The remaining notes are on the crystal's structure and ground state.", "In our tests on oxides, the gap in r²SCAN with a U missed measured ones by 0.5 eV on average, and was about as often too wide as too narrow.", "r²SCAN+U can choose the wrong magnetic order, or give one to a crystal that really has none."], "caution": "Some of these results are doubtful; see the notes after them.", "values": {"conductivity_W_per_m_K": null}, "structure": {"cell": {"a": 9.705, "b": 5.601, "c": 5.637, "beta": 125.49}, "sites": [["Sr", "4i", 0.2501, 0, 0.7476], ["Fe", "2a", 0, 0, 0], ["Sb", "2d", 0, 0.5, 0.5], ["O", "4i", 0.2522, 0, 0.2009], ["O", "8j", 0.0269, 0.2519, 0.2795]], "relaxed_in": "r²SCAN+U (U = 2.5 eV on Fe)", "starting_structure": "a calculated one from the Materials Project"}, "ground_state": {"method": "r²SCAN+U", "program": "our DFT code", "energy_above_hull_meV_per_atom": 0, "magnetic_order": "antiferromagnetic"}, "notes_on_the_results": {"notes": ["No conductivity was calculated, since the Boltzmann equation needs every phonon to be real.", "There are imaginary modes at 1 of the 8 wavevectors that were calculated. The lowest calculated mode is 31i cm⁻¹ at the zone-boundary point q = (1, 0, 0). It has 64% of its kinetic energy on O and 36% on Sr. O moves furthest. So the crystal would distort at 0 K, unless zero-point motion prevents it. Heat can make such a structure stable, which harmonic phonons can't show.", "The remaining notes are on the crystal's structure and ground state.", "In its magnetic order, a distortion shifts atoms by up to 0.01 Å, which is averaged out in the structure that is given."]}, "run_times": {"this_property": ["Our DFT code, r²SCAN+U single point, 151 runs (spin-polarised): from 12 s (20 atoms, 108 k-points) to 58 s (40 atoms, 54 k-points) on 16 vCPUs (AMD EPYC), summing to 80 min.", "Our DFT code, PBEsol+U single point (20 atoms, 36 k-points, spin-polarised): 16 s on 4 vCPUs (AMD EPYC).", "Our DFT code, PBEsol+U single point (20 atoms, 150 k-points, spin-polarised): 16 s on 16 vCPUs (AMD EPYC).", "Our DFT code, PBEsol+U relaxation (20 atoms, 36 k-points, spin-polarised, 6 steps): 14 s on 16 vCPUs (AMD EPYC).", "Our DFT code, PBEsol+U single point with band energies, 2 runs (20 atoms, 150 k-points, spin-polarised): 21 s (bands at 52 k-points) and 35 s (bands at 143 k-points) on 16 vCPUs (AMD EPYC).", "Our DFT code, PBEsol+U DFPT permittivity and Born charges with their ground state (20 atoms, 64 k-points, further k-points of its own for the field's response, spin-polarised): 47 s on 16 vCPUs (AMD EPYC).", "phonopy, phonon spectrum and thermal properties from given force constants (10 atoms): 4 s on 4 vCPUs (Intel Xeon).", "phonopy, phonon density of states from given force constants (10 atoms): 2 s on 4 vCPUs (Intel Xeon).", "Together these used 22 vCPU-hours."]}}